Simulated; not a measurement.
{"material": "amorphous As₇S₇₃Te₂₀", "family": "infrared chalcogenide glasses", "design": {"base": "S", "second": "As", "second_percent": 7, "third": "Te", "third_percent": 20, "fourth": null, "fourth_percent": 0}, "nominal_atomic_percent": {"As": 7.0, "S": 73.0, "Te": 20.0}, "method": "One cell of this glass, which learned potentials quenched from the melt and DFT then relaxed. One cell's values scatter about the glass's. The melts were cooled under a load, which was chosen to bring six trial glasses near their measured densities. So fast a quench leaves more disorder than a real glass has, and the composition may really crystallise or unmix. VASP then calculated the cells in r²SCAN+rVV10 at one k-point, without spin. A cell counts as relaxed if no force is over 0.15 eV/Å. A learned potential proposes how the ions follow a strain or a field, and directions in which it slides are pinned. That can leave one cell's modulus a fifth too high. The moduli are Voigt's averages, an upper bound. Neighbours are counted within 0.4 Å of the sum of their covalent radii but not across four-membered rings, and their means are over the atoms. The mean bond length averages each kind of bond's median. The formation energy is from the elements' crystals and molecules, whose runs had their own cutoff and k-meshes, with no correction. The electrons' responses are plain r²SCAN's. The spectrum is of independent electrons on a finer mesh, with the empty bands raised by HSE06's shift. Tauc's line is fitted where α is 100,000 to 400,000 per cm. The index is at 1550 nm, from that spectrum alone. The index leaves out the defects' absorption, below the Tauc gap or under 0.25 eV in r²SCAN. A nearly gapless cell's index can be a fifth from the others'.", "check_against_measurements": {"summary": "Against measurements on chalcogenide films and glasses, this method's mean error, and its root-mean-square error in a change, were: density 3% low and 4% (32 cases, and 1 with no value); Young's modulus 14% low and 20% (32 cases); index 7% high and 11% (18 cases); dielectric constant κ 4% high and 24% (8 cases, and 2 with no value); Tauc gap 22% low and 29% (27 cases). Over amorphous materials of all sorts, they were 1% high and 2% for 50 bond lengths, and 1% high and 13% for 53 coordination numbers. Between like materials the Tauc gap did no better than predicting no change. There were too few cases to judge dielectric constant κ. No formation energy or thermal conductivity was compared.", "properties": {"density": {"bar": "met", "least_change_taken_as_resolved": "10%"}, "Young's modulus": {"bar": "missed, with an error in a change of 20%, against a bar of 13% and 44% for predicting no change", "least_change_taken_as_resolved": "22%"}, "refractive index": {"bar": "missed, with an error in a change of 11%, against a bar of 3.5% and 22% for predicting no change", "least_change_taken_as_resolved": "13%"}, "mean bond length": {"bar": "missed, with an error in a change of 2.7% among films, against a bar of 2% and 22% for predicting no change", "least_change_taken_as_resolved": "4%"}, "mean coordination number": {"bar": "missed, with an error in a change of 13% (15% among films), against a bar of 10% and 69% for predicting no change", "least_change_taken_as_resolved": "17%"}}, "failed": {"Tauc gap, between like materials": "an error in a change of 29%, against a bar of 9% and 24% for predicting no change"}}, "atoms_in_the_cell": {"As": 6, "S": 72, "Te": 20}, "density_g_per_cm3": 3.164, "youngs_modulus_gpa": 13.968, "mean_coordination": 2.184, "mean_bond_length_angstrom": 2.296, "formation_energy_ev_per_atom": 0.102, "bulk_modulus_gpa": 12.08, "shear_modulus_gpa": 5.342, "failures": [], "structure_from_the_learned_potential": {"cubic_cell_side_angstrom": 13.953, "positions_angstrom": {"As": [[0.524, 10.035, 3.143], [13.444, 11.763, 10.709], [5.86, 11.116, 6.331], [1.112, 7.58, 11.333], [3.274, 12.122, 3.568], [11.194, 0.303, 10.597]], "S": [[6.432, 5.629, 11.329], [0.21, 4.334, 10.942], [2.784, 9.935, 3.412], [8.665, 6.076, 4.871], [7.17, 9.339, 5.743], [3.835, 10.142, 6.739], [7.495, 4.815, 7.638], [13.219, 13.783, 9.686], [7.154, 8.457, 0.722], [6.364, 9.315, 11.533], [2.461, 5.218, 8.652], [1.999, 12.433, 5.473], [8.622, 6.387, 8.408], [7.694, 0.062, 10.235], [5.899, 10.949, 12.707], [9.079, 9.068, 0.362], [0.667, 10.887, 8.963], [2.606, 10.925, 11.616], [2.327, 1.281, 2.436], [10.783, 10.624, 8.884], [9.344, 11.611, 7.854], [13.141, 2.817, 6.438], [1.706, 8.006, 7.446], [4.063, 0.599, 6.569], [8.022, 2.084, 10.281], [0.45, 8.134, 1.84], [0.39, 4.353, 5.761], [5.236, 6.907, 8.086], [2.058, 3.648, 4.895], [8.712, 12.697, 13.187], [0.58, 4.484, 8.917], [2.02, 0.46, 5.84], [5.417, 11.947, 4.259], [11.693, 0.927, 12.726], [12.175, 11.895, 5.882], [0.23, 11.201, 1.171], [9.436, 2.382, 8.805], [1.351, 12.552, 11.803], [6.242, 13.769, 8.779], [10.286, 5.725, 9.285], [6.756, 8.767, 3.831], [11.065, 2.995, 1.65], [9.659, 5.11, 11.277], [3.939, 0.489, 10.979], [10.371, 9.037, 5.748], [13.875, 13.167, 1.604], [8.251, 6.474, 11.736], [5.984, 2.231, 13.276], [3.314, 4.655, 12.056], [0.097, 9.316, 12.418], [11.112, 10.633, 4.693], [0.837, 3.328, 13.832], [2.741, 3.028, 13.159], [6.361, 9.858, 9.558], [8.456, 4.32, 5.867], [0.482, 6.715, 3.279], [1.636, 0.228, 0.906], [4.62, 2.495, 6.669], [9.986, 10.465, 10.84], [10.906, 8.661, 11.228], [7.434, 3.07, 2.596], [13.338, 6.119, 11.555], [11.245, 2.409, 9.77], [4.701, 12.937, 9.85], [12.111, 8.809, 12.893], [7.197, 6.458, 1.09], [10.706, 3.027, 3.639], [3.809, 6.598, 2.857], [10.573, 6.17, 0.513], [6.553, 1.348, 3.297], [5.544, 0.237, 13.79], [11.972, 4.8, 0.927]], "Te": [[3.741, 10.494, 13.707], [10.404, 8.023, 2.25], [8.37, 0.305, 4.964], [12.085, 6.066, 3.85], [1.118, 3.544, 2.434], [0.047, 8.539, 8.995], [3.922, 4.417, 1.867], [10.592, 13.542, 6.871], [11.01, 12.779, 13.749], [12.068, 7.403, 6.258], [8.115, 2.692, 0.276], [10.037, 13.49, 2.82], [4.209, 6.359, 5.951], [7.441, 13.496, 1.28], [6.253, 6.326, 3.927], [4.131, 3.364, 9.051], [2.162, 1.53, 9.654], [4.102, 8.964, 8.807], [12.377, 1.459, 4.543], [5.063, 5.88, 13.496]]}}, "structure_relaxed_by_dft": {"cubic_cell_side_angstrom": 14.072, "positions_angstrom": {"As": [[0.539, 10.314, 3.062], [13.708, 12.044, 10.991], [6.026, 11.139, 6.37], [0.967, 7.7, 11.199], [3.333, 12.243, 3.732], [11.413, 0.552, 10.846]], "S": [[6.37, 5.859, 11.12], [0.185, 4.408, 10.832], [2.764, 10.064, 3.49], [8.748, 6.164, 4.993], [7.378, 9.432, 5.623], [3.976, 10.211, 6.724], [7.491, 4.875, 7.694], [13.603, 0.128, 10.297], [7.102, 8.3, 0.606], [6.39, 9.261, 11.476], [2.185, 5.362, 8.44], [2.179, 12.834, 5.654], [8.593, 6.412, 8.5], [7.823, 0.098, 10.465], [6.06, 10.898, 12.708], [9.068, 9.092, 0.408], [0.691, 11.197, 9.12], [2.606, 10.73, 11.872], [2.122, 1.381, 2.495], [10.831, 11.517, 9.679], [9.534, 11.704, 8.043], [13.544, 2.088, 6.381], [1.626, 8.347, 7.356], [4.485, 0.752, 6.808], [8.069, 2.103, 10.14], [0.361, 8.335, 1.912], [0.178, 3.896, 5.771], [5.026, 6.922, 8.147], [1.956, 3.833, 4.815], [8.81, 12.656, 13.378], [0.422, 4.411, 8.743], [2.704, 0.702, 5.614], [5.478, 12.12, 4.389], [11.528, 1.242, 13.003], [12.442, 11.63, 5.921], [0.481, 11.343, 0.991], [9.614, 2.212, 8.765], [1.632, 12.569, 11.977], [6.468, 13.586, 9.032], [10.229, 5.685, 9.41], [6.903, 8.917, 3.732], [11.03, 3.067, 1.906], [9.545, 5.042, 11.345], [4.073, 0.739, 10.976], [10.668, 8.881, 6.628], [14.055, 13.298, 1.275], [8.203, 6.464, 11.837], [6.022, 2.239, 13.456], [3.189, 4.849, 12.118], [13.983, 9.28, 12.459], [11.197, 10.202, 5.175], [0.781, 3.467, 13.83], [2.636, 3.106, 13.096], [6.337, 9.932, 9.555], [8.463, 4.391, 5.92], [0.474, 6.929, 3.37], [1.741, 0.303, 0.867], [4.978, 2.649, 6.697], [9.912, 10.356, 11.066], [10.947, 8.565, 11.13], [7.423, 3.193, 2.709], [13.353, 6.173, 11.311], [11.321, 2.6, 9.84], [4.765, 13.128, 10.095], [12.07, 8.616, 12.842], [7.323, 6.43, 1.295], [10.932, 2.95, 3.934], [3.818, 6.689, 2.955], [10.672, 6.184, 0.608], [6.63, 1.561, 3.608], [5.605, 0.112, 13.745], [12.029, 4.823, 1.128]], "Te": [[3.97, 10.443, 13.821], [10.385, 8.185, 2.189], [8.355, 0.361, 4.978], [12.259, 6.246, 3.995], [1.067, 3.693, 2.332], [14.034, 8.893, 8.879], [3.829, 4.599, 1.828], [10.89, 13.343, 6.857], [11.098, 13.067, 13.833], [12.154, 6.927, 6.611], [8.108, 2.685, 0.37], [10.021, 13.513, 2.952], [4.217, 6.646, 5.752], [7.29, 13.379, 1.136], [6.446, 6.429, 3.896], [4.05, 3.737, 8.918], [2.337, 1.717, 9.541], [4.077, 9.033, 8.817], [12.31, 0.966, 4.422], [5.143, 5.687, 13.372]]}}, "run_times": ["melt and quench on a learned NEP in LAMMPS, and an anneal on PET-MAD-S 1.6, 6 runs (98 to 102 atoms): 1,192 to 1,257 s each on 4 vCPUs (AMD EPYC).", "r²SCAN+rVV10 relaxation in VASP, 6 runs (98 to 102 atoms): 470 to 3,306 s each on 16 vCPUs (AMD EPYC, Intel Xeon).", "r²SCAN response to a field in VASP, 3 runs (98 to 102 atoms): 1,685 to 3,492 s each on 16 vCPUs (AMD EPYC, Intel Xeon).", "r²SCAN+rVV10 force constants in VASP, with no result: 484 s on 16 vCPUs (AMD EPYC).", "r²SCAN+rVV10 elastic constants in VASP, 5 runs (98 to 102 atoms): 887 to 3,141 s each on 16 vCPUs (AMD EPYC, Intel Xeon).", "HSE06 levels in VASP, 3 runs (98 to 102 atoms): 199 to 290 s each on 16 vCPUs (AMD EPYC, Intel Xeon).", "r²SCAN optical spectrum in VASP, 3 runs (98 to 102 atoms): 681 to 773 s each on 16 vCPUs (AMD EPYC).", "r²SCAN+rVV10 force constants in VASP, 2 runs (98 to 102 atoms): 604 to 761 s each on 16 vCPUs (AMD EPYC, Intel Xeon)."]}